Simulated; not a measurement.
{"material": "amorphous Si₈₅Al₁₅ oxide", "family": "silicate glasses and oxynitrides", "design": {"base": "Si", "second": "Al", "second_percent": 15, "third": null, "third_percent": 0, "fourth": null, "fourth_percent": 0, "nitrogen": 0}, "nominal_atomic_percent": {"Al": 5.13, "O": 65.81, "Si": 29.06}, "method": "One cell of this glass, which learned potentials quenched from the melt and DFT then relaxed. One cell's values scatter about the glass's. Springs kept the hot anions from pairing. So fast a quench leaves more disorder than a real glass has, and the composition may really crystallise or unmix. VASP then calculated the cells in r²SCAN+rVV10 at one k-point, without spin. A learned potential proposes how the ions follow a strain or a field, and directions in which it slides are pinned. That can leave one cell's modulus a fifth too high. The moduli are Voigt's averages, an upper bound. Neighbours are counted within 1.32 times the cation's usual distance to its three nearest anions, and their means are over the cations. The mean bond length averages each kind of bond's median. The formation energy is from the elements' crystals and molecules, with no correction. The electrons' responses are plain r²SCAN's. The spectrum is of independent electrons on a finer mesh, with the empty bands raised by HSE06's shift. Tauc's line is fitted where α is 30,000 to 200,000 per cm, and no gap is given where it ends well below the cells' lowest transitions. The index is at 633 nm, from ε∞ in a finite field, with that spectrum's dispersion.", "check_against_measurements": {"summary": "Against measurements on dense films and bulk glasses of oxides and oxynitrides, this method's mean error, and its root-mean-square error in a change, were: density 1% low and 5% (45 cases); Young's modulus 18% low and 21% (29 cases); index 1% high and 3% (34 cases); dielectric constant κ 3% low and 37% (76 cases); Tauc gap 13% low and 23% (31 cases, and 1 with no value). Over amorphous materials of all sorts, they were 1% high and 2% for 50 bond lengths, and 1% high and 13% for 53 coordination numbers. No formation energy or thermal conductivity was compared.", "properties": {"density": {"bar": "met", "least_change_taken_as_resolved": "12%"}, "Young's modulus": {"bar": "missed, with an error in a change of 21% (23% among films), against a bar of 11% and 64% for predicting no change", "least_change_taken_as_resolved": "26%"}, "refractive index": {"bar": "missed, with an error in a change of 4.1% among films, against a bar of 3.5% and 19% for predicting no change", "least_change_taken_as_resolved": "7%"}, "dielectric constant κ": {"bar": "missed, with an error in a change of 37% (45% among films), against a bar of 15% and 90% for predicting no change", "least_change_taken_as_resolved": "57%"}, "Tauc gap": {"bar": "missed, with an error in a change of 23%, against a bar of 9% and 39% for predicting no change", "least_change_taken_as_resolved": "26%"}, "mean bond length": {"bar": "missed, with an error in a change of 2.7% among films, against a bar of 2% and 22% for predicting no change", "least_change_taken_as_resolved": "4%"}, "mean coordination number": {"bar": "missed, with an error in a change of 13% (15% among films), against a bar of 10% and 69% for predicting no change", "least_change_taken_as_resolved": "17%"}}}, "atoms_in_the_cell": {"Al": 6, "O": 67, "Si": 29}, "density_g_per_cm3": 2.396, "youngs_modulus_gpa": 74.025, "mean_coordination": 3.971, "mean_bond_length_angstrom": 1.638, "formation_energy_ev_per_atom": -2.958, "bulk_modulus_gpa": 48.348, "shear_modulus_gpa": 29.733, "failures": [], "structure_from_the_learned_potential": {"cubic_cell_side_angstrom": 11.242, "positions_angstrom": {"Al": [[2.628, 3.639, 9.543], [3.194, 7.265, 6.861], [1.514, 9.593, 8.754], [4.597, 6.257, 1.755], [6.932, 2.794, 2.04], [7.024, 9.891, 4.818]], "O": [[2.763, 10.782, 4.606], [1.768, 5.882, 6.604], [4.586, 0.134, 2.688], [3.138, 3.12, 2.823], [7.872, 7.292, 1.955], [6.875, 10.163, 8.964], [8.445, 0.352, 10.493], [2.626, 3.642, 5.358], [4.202, 6.468, 7.949], [6.867, 0.416, 1.402], [3.736, 7.834, 5.352], [2.469, 5.905, 4.129], [4.814, 10.964, 0.074], [5.594, 7.063, 0.64], [2.324, 9.899, 2.238], [4.209, 1.622, 4.792], [1.578, 8.421, 4.146], [6.036, 9.304, 1.959], [0.163, 1.463, 10.19], [7.67, 8.323, 4.803], [8.705, 2.246, 5.816], [2.286, 0.414, 0.135], [8.513, 3.446, 8.096], [1.834, 5.228, 9.161], [7.479, 8.814, 11.098], [1.911, 7.89, 7.942], [5.737, 2.634, 0.774], [7.219, 2.0, 3.573], [0.004, 9.866, 0.906], [6.205, 1.496, 9.6], [8.813, 8.308, 8.808], [6.459, 5.138, 7.984], [7.29, 5.626, 4.874], [0.789, 11.061, 8.152], [3.069, 10.274, 9.223], [5.406, 10.428, 4.975], [9.286, 11.047, 1.82], [6.237, 7.343, 6.615], [10.024, 7.545, 0.476], [8.807, 6.746, 6.683], [8.667, 5.752, 9.221], [10.635, 1.98, 7.676], [5.233, 6.264, 3.35], [6.873, 4.444, 2.515], [1.154, 4.726, 2.072], [9.836, 1.579, 3.634], [2.046, 3.059, 0.217], [8.197, 11.1, 4.771], [0.219, 10.637, 3.504], [4.319, 3.386, 9.825], [10.059, 3.839, 2.455], [1.27, 7.645, 0.987], [6.963, 3.917, 10.198], [3.407, 7.599, 2.452], [0.488, 8.733, 9.882], [10.28, 6.288, 2.829], [8.224, 0.852, 7.948], [0.257, 4.714, 4.585], [10.892, 6.582, 8.211], [3.563, 5.068, 1.072], [8.692, 2.156, 1.239], [0.199, 1.707, 1.514], [9.835, 8.75, 2.845], [5.136, 3.994, 4.506], [6.283, 7.569, 9.17], [3.278, 9.005, 0.106], [1.873, 2.386, 8.593]], "Si": [[5.719, 2.861, 10.424], [0.607, 1.367, 8.577], [0.098, 8.432, 0.133], [8.334, 0.576, 0.813], [3.352, 10.546, 10.759], [7.654, 4.531, 8.891], [6.731, 8.071, 1.093], [5.782, 6.601, 7.977], [7.526, 6.999, 5.695], [7.368, 0.441, 9.242], [10.079, 2.269, 2.221], [9.055, 2.12, 7.374], [9.472, 7.411, 2.017], [1.213, 6.324, 8.183], [3.808, 3.107, 4.338], [1.166, 1.58, 0.195], [4.284, 0.098, 4.29], [11.09, 4.927, 3.003], [2.516, 3.998, 1.593], [1.725, 4.959, 5.212], [8.418, 1.418, 4.458], [7.375, 8.709, 9.484], [2.895, 7.444, 4.058], [2.526, 8.544, 1.411], [10.482, 10.108, 2.315], [1.686, 9.998, 3.717], [5.517, 10.795, 1.519], [6.188, 5.062, 3.822], [9.295, 6.862, 8.224]]}}, "structure_relaxed_by_dft": {"cubic_cell_side_angstrom": 11.239, "positions_angstrom": {"Al": [[2.624, 3.648, 9.56], [3.196, 7.272, 6.852], [1.519, 9.592, 8.748], [4.591, 6.261, 1.756], [6.947, 2.804, 2.034], [7.023, 9.879, 4.811]], "O": [[2.764, 10.77, 4.605], [1.776, 5.892, 6.606], [4.576, 0.131, 2.696], [3.124, 3.097, 2.824], [7.859, 7.287, 1.956], [6.868, 10.161, 8.954], [8.427, 0.355, 10.493], [2.626, 3.645, 5.36], [4.196, 6.468, 7.945], [6.868, 0.392, 1.421], [3.738, 7.843, 5.344], [2.48, 5.901, 4.13], [4.815, 10.961, 0.078], [5.587, 7.052, 0.629], [2.326, 9.893, 2.233], [4.205, 1.621, 4.802], [1.574, 8.411, 4.132], [6.011, 9.287, 1.964], [0.153, 1.459, 10.189], [7.673, 8.315, 4.798], [8.703, 2.243, 5.812], [2.287, 0.413, 0.131], [8.517, 3.455, 8.088], [1.836, 5.232, 9.172], [7.469, 8.819, 11.101], [1.913, 7.897, 7.935], [5.752, 2.613, 0.777], [7.226, 2.009, 3.563], [0.009, 9.864, 0.906], [6.194, 1.497, 9.586], [8.815, 8.311, 8.816], [6.457, 5.136, 7.986], [7.291, 5.618, 4.876], [0.795, 11.062, 8.152], [3.076, 10.269, 9.212], [5.412, 10.422, 4.981], [9.297, 11.055, 1.809], [6.239, 7.339, 6.614], [10.01, 7.553, 0.465], [8.807, 6.738, 6.689], [8.665, 5.753, 9.228], [10.638, 1.989, 7.672], [5.238, 6.276, 3.348], [6.88, 4.454, 2.505], [1.148, 4.716, 2.075], [9.837, 1.567, 3.631], [2.043, 3.059, 0.217], [8.191, 11.089, 4.752], [0.221, 10.638, 3.501], [4.312, 3.388, 9.84], [10.049, 3.831, 2.473], [1.266, 7.64, 0.98], [6.967, 3.908, 10.199], [3.406, 7.591, 2.443], [0.495, 8.736, 9.874], [10.279, 6.292, 2.815], [8.232, 0.858, 7.952], [0.255, 4.73, 4.588], [10.893, 6.58, 8.215], [3.563, 5.06, 1.087], [8.68, 2.159, 1.242], [0.199, 1.706, 1.513], [9.82, 8.753, 2.837], [5.129, 3.998, 4.486], [6.286, 7.566, 9.166], [3.282, 9.0, 0.099], [1.875, 2.394, 8.612]], "Si": [[5.717, 2.857, 10.424], [0.609, 1.372, 8.577], [0.094, 8.431, 0.127], [8.322, 0.575, 0.818], [3.356, 10.542, 10.751], [7.655, 4.53, 8.891], [6.718, 8.064, 1.094], [5.778, 6.598, 7.976], [7.53, 6.993, 5.693], [7.363, 0.445, 9.234], [10.076, 2.263, 2.221], [9.058, 2.125, 7.37], [9.46, 7.412, 2.009], [1.218, 6.33, 8.189], [3.803, 3.102, 4.338], [1.164, 1.578, 0.192], [4.283, 0.095, 4.302], [11.081, 4.928, 3.004], [2.512, 3.989, 1.598], [1.727, 4.964, 5.213], [8.419, 1.414, 4.455], [7.372, 8.712, 9.486], [2.9, 7.443, 4.048], [2.525, 8.538, 1.403], [10.481, 10.109, 2.315], [1.685, 9.993, 3.712], [5.507, 10.786, 1.529], [6.19, 5.066, 3.814], [9.297, 6.863, 8.229]]}}, "run_times": ["melt and quench on the learned potential PET-MAD-S 1.6 (with VASP's single points, to correct its pressure), 4 runs (97 to 102 atoms): 5,007 to 5,556 s each on 4 vCPUs (AMD EPYC).", "r²SCAN+rVV10 relaxation in VASP, 6 runs (97 to 102 atoms): 191 to 400 s each on 16 vCPUs (AMD EPYC, Intel Xeon).", "r²SCAN response to a field in VASP, 4 runs (97 to 102 atoms): 709 to 927 s each on 16 vCPUs (AMD EPYC, Intel Xeon).", "r²SCAN+rVV10 force constants in VASP, 4 runs (97 to 102 atoms): 413 to 784 s each on 16 vCPUs (AMD EPYC, Intel Xeon).", "r²SCAN+rVV10 elastic constants in VASP, 6 runs (97 to 102 atoms): 454 to 1,148 s each on 16 vCPUs (AMD EPYC, Intel Xeon).", "HSE06 levels in VASP, 4 runs (97 to 102 atoms): 81 to 132 s each on 16 vCPUs (AMD EPYC, Intel Xeon).", "r²SCAN optical spectrum in VASP, 4 runs (97 to 102 atoms): 403 to 768 s each on 16 vCPUs (AMD EPYC, Intel Xeon).", "r²SCAN response to a field in VASP (again, by damped steps, as the Born charges had missed their sum rule) (97 atoms): 1,264 s on 16 vCPUs (AMD EPYC).", "melt and quench on the learned potential PET-MAD-S 1.6, 2 runs (102 atoms): 7,763 to 7,839 s each on 4 vCPUs (AMD EPYC)."]}